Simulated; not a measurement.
{"formula": "C22H18Ag4N4O8", "space_group": "P-1", "property": "band gap", "method": {"name": "HSE06, without phonons or spin–orbit coupling, but for the values that name the coupling", "program": "dft", "known_error": "In our tests on 80 compounds of Cu or Ag, HSE06 missed the measured gap by 0.35 eV on average, and was usually too narrow."}, "notes": ["HSE06's band edges were sought on its k-mesh, at points where the ground state's bands lie at or near their edges, and where its own levels pointed to a narrower gap. So a place that symmetry doesn't fix is usually taken from those bands, and is only rough.", "Coordinates of k are in the reciprocal axes of the conventional cell."], "structure": {"cell": {"a": 6.262, "b": 9.057, "c": 10.634, "alpha": 64.05, "beta": 81.54, "gamma": 83.21}, "sites": [["Ag", "2i", 0.1539, 0.133, 0.2656], ["Ag", "2i", 0.2861, 0.0095, 0.6351], ["C", "2i", 0.1874, 0.7561, 0.5206], ["C", "2i", 0.2075, 0.4034, 0.9232], ["C", "2i", 0.2279, 0.2321, 0.9368], ["C", "2i", 0.2416, 0.9515, 0.0718], ["C", "2i", 0.2576, 0.2018, 0.8174], ["C", "2i", 0.2739, 0.9218, 0.9525], ["C", "2i", 0.2998, 0.7542, 0.9579], ["C", "2i", 0.3129, 0.5412, 0.4359], ["C", "2i", 0.3563, 0.6279, 0.5092], ["C", "2i", 0.3785, 0.3262, 0.3493], ["C", "2i", 0.4518, 0.4136, 0.4261], ["O", "2i", 0.0861, 0.8378, 0.4151], ["O", "2i", 0.1588, 0.7664, 0.6368], ["O", "2i", 0.2959, 0.4111, 0.2382], ["O", "2i", 0.3934, 0.1687, 0.4047], ["N", "2i", 0.2183, 0.1039, 0.0644], ["N", "2i", 0.2797, 0.0504, 0.8249], ["H", "2i", 0.0777, 0.4752, 0.8593], ["H", "2i", 0.175, 0.7393, 0.9028], ["H", "2i", 0.1782, 0.4041, 0.0266], ["H", "2i", 0.1637, 0.5724, 0.3869], ["H", "2i", 0.2318, 0.8513, 0.1768], ["H", "2i", 0.2627, 0.3033, 0.7132], ["H", "2i", 0.2906, 0.6579, 0.0652], ["H", "2i", 0.3564, 0.4653, 0.8695], ["H", "2i", 0.4547, 0.7378, 0.901]], "relaxed_in": "r²SCAN+rVV10", "starting_structure": "a measured one from the Crystallography Open Database"}, "values": {"band_gap_eV": 3.07, "gap_type": "indirect", "valence_top_at": "near k = (−0.19, 0.31, 0.39)", "conduction_bottom_at": "zone-boundary point k = (0, 0, 0.5)", "least_direct_gap_eV": 3.11, "least_direct_gap_at": "near k = (−0.1, 0.32, 0.4)", "band_gap_with_spin_orbit_eV": 3.04}, "ground_state": {"method": "r²SCAN+rVV10", "program": "dft", "energy_above_hull_meV_per_atom": 245, "band_gap_eV": 1.89, "magnetic_order": "none"}, "notes_on_the_results": {"notes": ["The gap with spin–orbit coupling is HSE06's, less the 0.03 eV that the coupling takes from the gap in r²SCAN on this structure."]}, "run_times": {"this_property": ["HSE06 single point with band energies (56 atoms, 24 k-points, bands at 6 k-points): 39 s on 32 vCPUs (AMD EPYC).", "r²SCAN single point, 2 runs (56 atoms): 9 s (24 k-points) and 27 s (80 k-points) on 16 vCPUs (AMD EPYC).", "r²SCAN single point with band energies, 2 runs (56 atoms, 24 k-points): 24 s (bands at 85 k-points) and 25 s (bands at 37 k-points) on 16 vCPUs (AMD EPYC).", "r²SCAN+SOC single point with band energies (56 atoms, 24 k-points, with a search for the band edges over many further k-points): 34 s on 16 vCPUs (AMD EPYC).", "Together these used 53 vCPU-minutes.", "Of these, the runs added for a study of the band edges with spin–orbit coupling (methods run: r²SCAN, r²SCAN+SOC) used 32 vCPU-minutes.", "A calculation may also rest on runs that weren't added for it."]}}